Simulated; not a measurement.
{"property": "core-level binding energies and their shifts (XPS)", "surface": "β-Si₃N₄(0001) with 6.0 NH₂ and 6.0 NH per nm²", "species": "Hf(NEtMe)4 (tetrakis(ethylmethylamido)hafnium), adsorbed whole. No atom of it is within bonding distance of the surface. It accepts 2 hydrogen bonds.", "structure_from": "r²SCAN+rVV10 in our DFT code relaxed it, after a search with a learned potential. It's the lowest structure found in which the adsorbate stays whole, and its reactions, which may lead lower, weren't searched for. In that functional it lies at -0.90 eV from the clean slab and the free adsorbate.", "series": ["Core levels after adsorption of compounds of Hf on β-Si₃N₄(0001) with 6.0 NH₂ and 6.0 NH per nm², changing the ligands", "Core levels after adsorption of Hf(NEtMe)4 on NHx-ended nitrides, changing the nitride", "Core levels after adsorption of Hf(NEtMe)4 on the metals, nitrides and oxides that meet in selective deposition, changing the surface", "Core levels after adsorption of Hf(NEtMe)4 on β-Si₃N₄(0001), changing how the surface is ended"], "slab": "The slab was cut from the bulk crystal, with five atomic planes. Its lowest layers are held at the bulk's places, and their cut bonds are capped with H. Its top was annealed with the learned potential PET-MAD-S 1.6, and r²SCAN+rVV10 then chose among several forms. Here its cell has 45 Si, 73 N, 77 H, Hf and 12 C in all, on 1.50 nm², which makes 0.67 of the added species per nm². The crystal's own narrow channels run straight through the slab, to its held back.", "definition": "A binding energy is the energy that takes one electron out of that atom's core shell, with the other electrons relaxed and the nuclei held, as in the main line of an X-ray photoelectron spectrum (XPS). It counts from the clean face's vacuum level, with the substrate's own lines held where they are on the clean face, as spectra are aligned in practice. A measured spectrum counts from the sample's Fermi level, and so lies several eV lower, so it's the distances between the lines here, the substrate's included, that compare with one. A shift is this line less the other, so that a positive one is a higher binding energy. Its initial-state part is the change in the depth of the shell's Kohn–Sham level without a hole, and its final-state part is the rest, which is negative where the hole is better screened. Satellites, multiplets and vibrations are left out.", "method": "Plane-wave PAW DFT in VASP 6.6.1, in r²SCAN, HSE06 and PBEsol, all on that one structure, with a cutoff of 450 eV, real-space projectors, Gaussian smearing of 0.05 eV, the Γ point, and the Coulomb kernel cut off across the vacuum. The PAW files are Si_GW, N_GW, H, Hf_sv_GW and C. Each energy is the difference of two self-consistent total energies, with and without the hole (ΔSCF). The hole is spherical and has no spin, and the rest of the core is frozen. The runs have no spin. The electron leaves the slab. Our own classical correction turns the thin slab, with a hole in every cell, into a thick solid with one hole. It treats the hole as a charge in a layered dielectric (after Komsa and Pasquarello, Phys. Rev. Lett. 110, 095505, 2013), whose permittivity is the slab's own answer to a field in r²SCAN. With a hole the bands' fillings are held, with few or no empty bands, so VASP's warnings of too few bands and of their order are expected. The energy is minimised until a step gains under 3 meV, or for at most 16 steps (twice, if those still gain over 30), in PBEsol from the ground state's orbitals, and then in each other functional from the last one's. That aims at the state which grows out of the ground state, though where the hole pulls an empty level down, electrons can drift into it. Charges are Bader's, from critic2, and count the hole's own. They're only a rough guide to a shift, since a hole makes its atom's basin swell, and the border between two atoms of one element moves easily. So a species' gain of Bader electrons overstates what the hole draws from the slab, most of all where its atom is bonded to the surface. A bond here is a distance within about 0.4 Å of the sum of two covalent radii.", "scale": "The calculation gives only differences, so each functional is made to match one measured line of each element, which no shift depends on: Hf 4f7/2 at 14.2 eV from the Fermi level in hafnium (as given by the X-Ray Data Booklet), with HSE06 made to match r²SCAN on HfCl4 gas instead; N 1s at 405.52 eV in NH3 gas (as given by Jana and Herbert, 2023); C 1s at 290.84 eV in CH4 gas (as given by Wang and Chong, 2025); Si 2p3/2 at 107.1 eV in SiH4 gas (our estimate from the 107.3 eV that Ozaki et al., 2016 give for Si 2p, which we take for the doublet's centre). ", "known_errors": "Our lab check was on OH, water and small molecules on oxides, half of them on TiO₂. r²SCAN missed 14 measured shifts between two lines of one element in one sample by 0.30 eV on average, or 11% of their mean size (HSE06 by 0.31 eV and PBEsol by 0.29 eV), and by 1.1 at most, and had the right sign in 14 of the 14 of 0.2 eV or more. It missed 4 distances between lines of unlike elements by 0.34 eV on average, or 0.16% (HSE06 by 0.26 eV and PBEsol by 0.53 eV), and by 0.5 at most. That met our own marks. It had no case like this one, with such a species on this sort of substrate, so these values' errors may be larger. A transition metal's own line in a compound is less sure: r²SCAN missed 6 measured shifts of Ti, Cr, Fe and Co between gases by 0.45 eV on average, or 18% (HSE06 by 0.30 eV). The scale of Hf is set in a metallic crystal, and carries over to other materials less well. On such scales r²SCAN's binding energies of gases were off from measurements by -0.1 to +0.1 eV for Sn, -1.2 to -0.3 eV for Ti, -1.1 to -0.3 eV for Cr, +0.3 to +0.4 eV for Fe and +0.2 to +0.9 eV for Co (at most 0.3%), and no other element was tested. A distance between such a line and another element's has that error too, and shifts between like compounds should be surer. On the molecules by which we chose the PAW files, r²SCAN's shifts differed on average from those of all-electron PySCF, whose whole core relaxes, by 0.04 eV for Hf (2%; 3 molecules; 0.25 eV in the final-state part alone), 0.04 eV for N (1%; 8 molecules; 0.02 eV in the final-state part alone), 0.05 eV for C (1%; 10 molecules; 0.03 eV in the final-state part alone) and 0.18 eV for Si (7%; 6 molecules; 0.11 eV in the final-state part alone). In tests on a few insulators and semiconductors, a line moved by 0.03 eV on average and 0.16 at most with the holes twice as far apart, at the same coverage (21 holes, in PBEsol); by 0.03 eV on average and 0.10 at most with a thicker slab (9 holes, in PBEsol); by 0.01 eV on average and 0.08 at most with a finer k-mesh (15 holes, in PBEsol); by 0.03 eV on average and 0.13 at most with a cutoff of 600 eV and exact projectors (9 holes, in r²SCAN). Between our thin slabs of one compound, the distance of the substrate's own lines from each other varies by up to about 0.4 eV (0.7 in SrTiO₃). No shift of a surface species from a free molecule was checked against measurements, and such a one also has the error of the face's vacuum level. The lines are for this coverage, and include the field of the species in the other cells. In three PBEsol tests outside metals, a quarter of the coverage moved a line by 0.14 to 0.37 eV, or 14 to 27% of the species' change to the vacuum level. A line also depends on its structure: bonds 0.02 Å shorter moved one molecule's Hf 4f by 0.22 eV.", "substrate": {"about": "Its own lines are of a hole on one atom near the clean slab's middle, which is only 4 Å under its outermost atoms, moved by their initial-state shifts to the mean of that element's atoms there.", "binding_energy_eV": {"Si 2p3/2": {"r²SCAN": 104.67, "HSE06": 104.68, "PBEsol": 104.55}, "N 1s": {"r²SCAN": 400.42, "HSE06": 400.44, "PBEsol": 400.55}}, "standard_deviation_of_those_atoms'_levels_in_r²SCAN_eV": {"Si": 0.05, "N": 0.1}, "electronic_permittivity_in_the_slab's_middle_in_r²SCAN": 4.1, "change_of_the_vacuum_level_from_the_clean_face's_in_r²SCAN_eV": -0.1}, "lines": [{"line": "Hf 4f7/2", "atom": "Hf1", "which_is": "Hf in Hf(NEtMe)4 (which has no bond to the surface), bonded to 4 N", "atoms_like_it_with_itself": 1, "bond_lengths_ang": {"N": [2.05, 2.05, 2.05, 2.05]}, "height_over_the_clean_face's_outermost_heavy_atom_ang": 3.7, "binding_energy_eV": {"r²SCAN": 19.66, "HSE06": 19.67, "PBEsol": 19.36}, "shifts": [{"from": "free Hf(NEtMe)4's Hf bonded to 4 N", "eV": {"r²SCAN": -0.47, "HSE06": -0.46, "PBEsol": -0.5}, "initial-state_part_in_r²SCAN_eV": 0.25, "final-state_part_in_r²SCAN_eV": -0.72}], "in_r²SCAN": {"bader_charge_without_and_with_the_hole_e": [2.32, 2.3], "species'_gain_of_bader_electrons_with_the_hole": 0.07, "correction_for_the_hole's_images_already_included_eV": 2.69}}, {"line": "N 1s", "atom": "N2", "which_is": "N in Hf(NEtMe)4 (which has no bond to the surface), bonded to 2 C and Hf", "atoms_like_it_with_itself": 4, "bond_lengths_ang": {"C": [1.45, 1.46], "Hf": [2.05]}, "hydrogen_bonds": ["accepted from N, 2.37 Å from the H"], "height_over_the_clean_face's_outermost_heavy_atom_ang": 3.0, "binding_energy_eV": {"r²SCAN": 402.1, "HSE06": 402.14, "PBEsol": 402.25}, "shifts": [{"from": "the substrate's own line", "eV": {"r²SCAN": 1.68, "HSE06": 1.7, "PBEsol": 1.7}, "initial-state_part_in_r²SCAN_eV": 1.42, "final-state_part_in_r²SCAN_eV": 0.26}, {"from": "free Hf(NEtMe)4's N bonded to 2 C and Hf", "eV": {"r²SCAN": -0.65, "HSE06": -0.67, "PBEsol": -0.68}, "initial-state_part_in_r²SCAN_eV": 0.13, "final-state_part_in_r²SCAN_eV": -0.78}], "in_r²SCAN": {"bader_charge_without_and_with_the_hole_e": [-1.31, -1.2], "species'_gain_of_bader_electrons_with_the_hole": 0.07, "range_of_the_like_atoms'_initial-state_shifts_from_this_one_eV": [-0.12, 0.13], "correction_for_the_hole's_images_already_included_eV": 2.64}}, {"line": "C 1s", "atom": "C3", "which_is": "C in Hf(NEtMe)4 (which has no bond to the surface), bonded to 3 H and N", "atoms_like_it_with_itself": 4, "bond_lengths_ang": {"H": [1.09, 1.09, 1.1], "N": [1.45]}, "height_over_the_clean_face's_outermost_heavy_atom_ang": 2.3, "binding_energy_eV": {"r²SCAN": 289.62, "HSE06": 289.65, "PBEsol": 289.56}, "shifts": [{"from": "free Hf(NEtMe)4's C bonded to 3 H and N (the mean of 4 such atoms, at 290.79 eV in r²SCAN, which lie from 290.73 to 290.92)", "eV": {"r²SCAN": -1.17, "HSE06": -1.16, "PBEsol": -1.2}, "initial-state_part_in_r²SCAN_eV": -0.26, "final-state_part_in_r²SCAN_eV": -0.91}], "in_r²SCAN": {"bader_charge_without_and_with_the_hole_e": [0.36, -0.74], "species'_gain_of_bader_electrons_with_the_hole": 0.06, "range_of_the_like_atoms'_initial-state_shifts_from_this_one_eV": [0.0, 0.29], "correction_for_the_hole's_images_already_included_eV": 2.57}}, {"line": "C 1s", "atom": "C4", "which_is": "C in Hf(NEtMe)4 (which has no bond to the surface), bonded to 2 H, N and C", "atoms_like_it_with_itself": 4, "bond_lengths_ang": {"H": [1.1, 1.1], "N": [1.45], "C": [1.53]}, "height_over_the_clean_face's_outermost_heavy_atom_ang": 6.6, "binding_energy_eV": {"r²SCAN": 290.29, "HSE06": 290.33, "PBEsol": 290.28}, "shifts": [{"from": "free Hf(NEtMe)4's C bonded to 2 H, N and C", "eV": {"r²SCAN": -0.53, "HSE06": -0.53, "PBEsol": -0.56}, "initial-state_part_in_r²SCAN_eV": 0.11, "final-state_part_in_r²SCAN_eV": -0.64}], "in_r²SCAN": {"bader_charge_without_and_with_the_hole_e": [0.42, -0.72], "species'_gain_of_bader_electrons_with_the_hole": 0.06, "range_of_the_like_atoms'_initial-state_shifts_from_this_one_eV": [-0.02, 0.12], "correction_for_the_hole's_images_already_included_eV": 2.93}}, {"line": "C 1s", "atom": "C5", "which_is": "C in Hf(NEtMe)4 (which has no bond to the surface), bonded to 3 H and C", "atoms_like_it_with_itself": 4, "bond_lengths_ang": {"H": [1.09, 1.09, 1.09], "C": [1.53]}, "height_over_the_clean_face's_outermost_heavy_atom_ang": 7.6, "binding_energy_eV": {"r²SCAN": 289.62, "HSE06": 289.64, "PBEsol": 289.61}, "shifts": [{"from": "free Hf(NEtMe)4's C bonded to 3 H and C", "eV": {"r²SCAN": -0.49, "HSE06": -0.48, "PBEsol": -0.5}, "initial-state_part_in_r²SCAN_eV": 0.07, "final-state_part_in_r²SCAN_eV": -0.56}], "in_r²SCAN": {"bader_charge_without_and_with_the_hole_e": [0.05, -1.06], "species'_gain_of_bader_electrons_with_the_hole": 0.05, "range_of_the_like_atoms'_initial-state_shifts_from_this_one_eV": [0.0, 0.26], "correction_for_the_hole's_images_already_included_eV": 3.02}}], "agreement_of_the_functionals": {"shifts_whose_sign_they_agree_on": 6, "shifts_whose_sign_they_disagree_on": 0, "their_mean_span": "0.03 eV, or 4% of the shifts' mean size"}, "clean_face's_top_atoms'_binding_energies_in_r²SCAN_eV": ["N bonded to 2 H and Si, 0.0 Å deep: 402.16", "N bonded to H and 2 Si, 1.5 Å deep: 400.95", "N bonded to 3 Si, 1.2 Å deep: 400.59", "N bonded to 3 Si, 2.9 Å deep: 400.64"], "structure": {"about": "In Å, with z along the outward normal. The atoms with lines are numbered, and the rest of the species and the slab's nearest atoms follow.", "cell_ang": [[13.158, 0.0, 0.0], [-6.579, 11.395, 0.0], [0.0, 0.0, 27.0]], "atoms": ["Hf1 0.00 0.00 0.00", "N2 -1.93 0.25 -0.63", "C3 -2.81 -0.65 -1.37", "C4 0.51 -1.11 2.88", "C5 -0.53 -1.60 3.89", "C -3.43 2.29 -0.70", "C -2.69 1.24 0.13", "H -2.73 2.89 -1.29", "H -4.14 1.82 -1.39", "H -3.99 2.95 -0.04", "H -3.41 0.73 0.79", "H -2.00 1.77 0.80", "H -2.21 -1.34 -1.97", "H -3.44 -1.24 -0.69", "H -3.46 -0.12 -2.07", "N 0.06 -0.01 2.05", "C -0.13 1.22 2.80", "H -1.45 -1.90 3.38", "H -0.79 -0.82 4.61", "H -0.15 -2.45 4.45", "H 1.42 -0.81 3.42", "H 0.80 -1.94 2.23", "H -1.03 1.21 3.43", "H -0.21 2.08 2.13", "H 0.73 1.41 3.46", "C -0.96 -3.10 0.22", "C 0.46 -3.05 -0.30", "N 0.89 -1.71 -0.69", "C 2.19 -1.79 -1.35", "H -1.68 -2.92 -0.57", "H -1.14 -2.36 1.02", "H -1.17 -4.08 0.66", "H 1.16 -3.46 0.45", "H 0.55 -3.72 -1.17", "H 2.50 -0.81 -1.72", "H 2.15 -2.47 -2.21", "H 2.97 -2.17 -0.66", "C 3.04 1.00 0.79", "C 2.40 2.01 -0.14", "N 1.04 1.67 -0.57", "C 0.45 2.82 -1.24", "H 4.07 1.29 1.00", "H 3.07 0.00 0.36", "H 2.50 0.94 1.74", "H 3.03 2.15 -1.04", "H 2.38 2.99 0.36", "H 1.10 3.17 -2.06", "H 0.32 3.67 -0.55", "H -0.52 2.57 -1.67", "H -1.64 1.12 -2.83", "H -3.43 -2.35 -3.57", "H 1.69 1.03 -2.82", "H -0.03 -1.83 -2.81", "H 3.89 -1.64 -3.57", "H 1.96 -1.88 -4.49", "H -0.40 4.32 -3.56", "H -2.72 2.15 -3.58", "H 0.77 2.78 -4.49", "H -2.67 -0.57 -4.50", "H 3.15 1.45 -3.54", "H -0.40 -3.29 -3.57", "N -2.05 1.42 -3.70", "N -0.10 -2.34 -3.69", "N 2.17 1.24 -3.68", "N 4.55 -2.39 -3.68", "N -0.09 5.28 -3.68", "H 5.05 -2.58 -2.82", "H -6.75 2.02 -2.82", "H -0.16 5.80 -2.82", "H -4.82 -2.90 -2.82", "N -4.41 -2.57 -3.68", "H -4.61 1.93 -4.49", "H -4.82 4.67 -2.82"]}, "run_times": ["the ground state of a slab in VASP, in PBEsol and then r²SCAN and then HSE06, with its answer to a field (208 atoms): 3,082 s on 16 vCPUs (AMD EPYC).", "a core hole of a slab in VASP, in PBEsol and then r²SCAN and then HSE06, 5 runs (208 atoms): 1,451 to 2,240 s each on 16 vCPUs (AMD EPYC, Intel Xeon)."]}